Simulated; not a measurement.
{"formula": "Ba4Mg3Zn2", "space_group": "C2/m", "property": "magnetic ground state among collinear orders", "method": {"name": "r²SCAN", "program": "dft", "known_error": "On metals with no moment on V to Ni or in an f shell in our tests, it told rightly whether a magnet has a net moment or is an antiferromagnet in 4 of 7, gave moments to 7 of 18 that have no magnetic order, and made weak magnets' moments several times too large. Its competing phases and elements may have used any of our builds. Put on one zero, their energies agreed within 0.13 meV per atom in nine of ten, but about one magnetic run in fifty ended in another state."}, "notes": ["The moments are spins alone, and a site's is that within a sphere whose radius is about 0.4 of its atom's shortest bond.", "A label such as Ba2 counts that element's sites, in the structure's order.", "r²SCAN can give a metal moments that are too large, or that the real one lacks, and can choose the wrong order."], "caution": "Some of these results are doubtful; see the notes after them.", "structure": {"cell": {"a": 18.971, "b": 4.468, "c": 8.464, "beta": 109.47}, "sites": [["Ba", "4i", 0.2339, 0, 0.2011], ["Ba", "4i", 0.4238, 0, 0.6263], ["Mg", "2a", 0, 0, 0], ["Mg", "4i", 0.0932, 0, 0.757], ["Zn", "4i", 0.4064, 0, 0.036]], "relaxed_in": "r²SCAN", "starting_structure": "a calculated one from the Alexandria database"}, "values": {"magnetic_order": "ferromagnetic", "kind_of_order_is_decided_in_this_method": true, "net_moment_μB_per_formula_unit": 0.33, "magnetisation_T": 0.012, "site_moments_μB": {"Ba2": [0.04, -0.04], "Mg1": -0.04, "Mg2": [0.05, -0.05], "Zn": [0.07, 0.03]}, "spin_polarisation_at_fermi_level_percent": -4, "list_of_orders_from_another_structure_or_filling": [{"order": "parallel spins with another filling of the orbitals", "energy_meV_per_magnetic_atom": -32}, {"order": "parallel spins", "energy_meV_per_magnetic_atom": 0}, {"order": "no moments", "energy_meV_per_magnetic_atom": 68}]}, "ground_state": {"method": "r²SCAN", "program": "dft", "energy_above_hull_meV_per_atom": 46}, "notes_on_the_results": {"notes": ["By their coarse meshes of k-points, the list's energies can be several meV off.", "The runs in the list of orders had another structure, spin state or filling of the orbitals than the ground state, so their energies don't measure the coupling of its spins.", "The polarisation is averaged over about 0.1 eV, and is negative since it favours the minority spin.", "This is the lowest state found from seven collinear starts. The list's distances and energies, per magnetic atom, are from rougher runs with fewer k-points, on the structure to which parallel spins first relaxed. The lowest of them is this state. The list leaves out further states, from +5.9 up. The atoms that count as magnetic here are half of the Zn.", "Parallel spins gain 38 meV per magnetic atom by a distortion that changes the crystal's symmetry, to which an opposed start led. No other order was obtained there, so none is compared with it.", "A distortion to a lower symmetry shifts atoms by up to 0.06 Å, which is averaged out in the structure that is given."]}}